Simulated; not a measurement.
{"formula": "ZnCr2O4", "space_group": "Fd-3m", "property": "the optical frequencies, with the atoms that move in each", "method": {"name": "lattice dynamics at Γ, starting from the crystal as relaxed in PBEsol", "program": "our DFT code", "run_in": "PBEsol", "as_run": ["Our DFT code calculated the vibrations at Γ by perturbation theory in PBEsol, for the relaxed crystal, in its magnetic order and averaged over that order's domains."], "in_general": "The harmonic frequencies at the zone centre of the primitive cell are calculated in the ground state's own method and magnetic order, for a metal or an insulator. They leave out the longitudinal shift, anharmonicity and the rest of the zone, so they can't show that a crystal is stable. Against 15 or more crystals' measurements, r²SCAN's and HSE06's highest frequency was typically 2 or 3% off, more if soft. Our DFT code gives the force constants, or VASP the forces on displaced atoms, from which our own scripts take them. The scripts impose the crystal's symmetry and the acoustic sum rule, and find the modes."}, "notes": ["Our DFT code calculated the vibrations at Γ by perturbation theory in PBEsol, for the relaxed crystal, in its magnetic order and averaged over that order's domains."], "values": {"lowest_optical_vibration_at_Γ_in_cm⁻¹": 164, "highest_vibration_at_Γ_without_the_longitudinal_shift_in_cm⁻¹": 668}, "structure": {"origin_choice": 2, "cell": {"a": 8.265}, "sites": [["Zn", "8a", 0.125, 0.125, 0.125], ["Cr", "16d", 0.5, 0.5, 0.5], ["O", "32e", 0.2612, 0.2612, 0.2612]], "relaxed_in": "PBEsol", "starting_structure": "a measured one from the Crystallography Open Database"}, "notes_on_the_results": {"notes": ["Optical vibrations at Γ in cm⁻¹, each with the element that has the largest share of its kinetic energy: 164 (×3, 48% Zn), 179 (×3, 95% Zn), 202 (×3, 77% Cr), 281 (×2, 95% Cr), 333 (×3, 65% Cr), 388 (90% Cr), 425 (×3, 100% O), 442 (×2, 100% O), 450 (×3, 77% O), 468 (×2, 95% O), 485 (×3, 65% O), 496 (×3, 97% O), 585 (×3, 98% O), 603 (×3, 79% O), 645 (90% O), 668 (100% O). In a polar crystal these are the transverse frequencies.", "Each element's frequency in cm⁻¹, if one of its atoms moved in every primitive cell, all in step, with the other atoms held, as a root mean square over sites and directions: Zn 208, Cr 329 and O 491. The root mean square of all the frequencies at Γ, with the three acoustic ones as zero, is 418 cm⁻¹."]}, "run_times": {"this_calculation": ["Our DFT code, PBEsol DFPT Γ-point phonons with their ground state (28 atoms, 64 k-points, spin-polarised): 29 min on 16 vCPUs (Intel Xeon)."]}}